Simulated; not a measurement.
{"formula": "Rb2K2CdSb2", "space_group": "R-3m", "property": "effective masses", "method": {"name": "r²SCAN+rVV10 without spin–orbit coupling or phonons, as the bare bands' conductivity masses, averaged over each edge's carriers at 300 K", "program": "The DFT code and BoltzTraP2 26.3.1", "known_error": "In our tests against HSE06 with spin–orbit coupling, r²SCAN's mean masses were 8% off for the electrons of 12 semiconductors and 13% off for the holes of nine, which were mostly too light."}, "notes": ["A carrier's mass is the harmonic mean over directions.", "The distance to the next band is the least at one k-point, among the states within 0.1 eV of the edge.", "Spin–orbit coupling on its heavy atoms can change the masses markedly.", "Coordinates of k are in the reciprocal axes of the conventional cell.", "The remaining notes are on the crystal's structure and ground state.", "Without spin–orbit coupling, a narrow gap in r²SCAN+rVV10 of a compound of Sb, Te, Hg or Tl can be too wide as well as too narrow.", "With spin–orbit coupling a gap in r²SCAN+rVV10 is usually too narrow, so it needn't be nearer the real one than the gap without."], "caution": "Some of these results are doubtful; see the notes after them.", "values": {"electron_mass_mₑ": 0.26, "electron_masses_by_direction_mₑ": {"in the ab plane": 0.28, "along c": 0.23}, "electron_density_of_states_mass_mₑ": 0.26, "effective_density_of_conduction_states_at_300_K_per_cm3": 3.3e+18, "conduction_bottom_at": "Γ", "distance_to_the_next_conduction_band_eV": 1.56, "hole_mass_mₑ": 3.0, "hole_masses_by_direction_mₑ": {"in the ab plane": 2.4, "along c": 6.5}, "hole_density_of_states_mass_mₑ": 8.5, "effective_density_of_valence_states_at_300_K_per_cm3": 6.3e+20, "valence_top_at": "zone-boundary point k = (0.5, 0, 0.5)", "distance_to_the_next_valence_band_eV": 0.0}, "structure": {"cell": {"a": 6.085, "c": 30.519}, "sites": [["Rb", "6c", 0, 0, 0.2071], ["K", "6c", 0, 0, 0.3855], ["Cd", "3a", 0, 0, 0], ["Sb", "6c", 0, 0, 0.0867]], "relaxed_in": "r²SCAN+rVV10", "starting_structure": "a calculated one from the Open Quantum Materials Database"}, "ground_state": {"method": "r²SCAN+rVV10", "program": "dft", "energy_above_hull_meV_per_atom": 22, "magnetic_order": "none"}, "notes_on_the_results": {"notes": ["With spin–orbit coupling the valence top is at Γ, so the holes' masses may differ from these."]}, "run_times": {"this_property": ["r²SCAN+rVV10 single point with band energies, 2 runs (7 atoms, 32 k-points): 10 s (bands at 28 k-points) and 16 s (bands at 34 k-points) on 4 vCPUs (Intel Xeon).", "r²SCAN+rVV10 single point with band energies, 4 runs (7 atoms, 32 k-points): from 6 s (bands at 183 k-points) to 15 s (bands at 320 k-points) on 16 vCPUs, summing to 40 s.", "BoltzTraP2, band interpolation and Boltzmann transport (7 atoms, 4 bands, 383 irreducible k-points): 11 s on 4 vCPUs (AMD EPYC).", "Together these used 13 vCPU-minutes."]}}